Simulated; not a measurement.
{"formula": "Ba3TiMo2O9", "space_group": "C2", "property": "relaxed structure and formation energy", "method": {"name": "r²SCAN+U (U = 1.4 eV on Ti and 2.7 eV on Mo)", "program": "dft", "known_error": "On oxides and halides with a U in our tests, it missed measured formation enthalpies by 0.03 eV per atom and volumes by 1% on average. Its competing phases and elements may have used any of our builds. Put on one zero, their energies agreed within 0.13 meV per atom in nine of ten, but about one magnetic run in fifty ended in another state."}, "notes": ["A learned potential took the relaxation's first steps, and DFT finished it. No distortion of lower symmetry was looked for, except any that an order of spins or orbitals brings, so the crystal may be unstable against one.", "The hull is built from a list of measured and predicted phases of these elements, in the same method. Most of those were relaxed by a learned potential and then loosely by DFT, which in a few left the potential's cell as it was.", "The energies of the metals with a U, and of O₂, F₂ and Cl₂, each have a shift that is fitted to measured formation enthalpies.", "A label such as Ba1 counts that element's sites, in the structure's order.", "The formation energy is relative to bcc Ba, Ti's fitted energy, Mo's fitted energy and O₂'s fitted energy.", "Its gap is called direct or indirect in the zone of the magnetic cell, which is twice as large as the crystal's primitive cell and folds its bands.", "The gap in r²SCAN+U may be too narrow, but a U on Mo or W can also open a gap in a crystal that is really a metal.", "r²SCAN+U can choose the wrong magnetic order, or give one to a crystal that really has none.", "With a U, an order of the d orbitals can distort a crystal far more than it really does."], "caution": "Some of these results are doubtful; see the notes after them.", "values": {"formation_energy_eV_per_atom": -2.898, "energy_above_hull_meV_per_atom": 0, "band_gap_eV": 1.1, "gap_is_direct": false, "least_direct_gap_eV": 1.19, "density_g_per_cm3": 6.6, "volume_Å3_per_atom": 13.34, "magnetic_order": "antiferromagnetic", "kind_of_order_is_decided_in_this_method": true, "net_moment_μB_per_formula_unit": 0.0, "dimensions_of_bonding": 3, "is_polar": true, "nearest_neighbours_Å": {"Ti–O": 1.92, "Mo–O": 2.0, "Ba–O": 2.84}, "neighbours": {"Ba1 and Ba2": "12 O at 2.84 to 2.91 Å [BaO₁₂ cuboctahedron]", "Ti": "6 O (2 at 1.92, 2 at 2.00 and 2 at 2.06 Å) [TiO₆ octahedron]", "Mo": "6 O at 2.00 to 2.12 Å [MoO₆ octahedron]", "O1 and O5": "2 Mo at 2.00 to 2.09 Å (179 to 180° apart) and 4 Ba at 2.86 to 2.90 Å", "O2, O3 and O4": "1 Ti at 1.92 to 2.06 Å, 1 Mo at 2.01 to 2.12 Å (Ti–O–Mo 178°) and 4 Ba at 2.84 to 2.91 Å"}, "shortest_distances_of_other_pairs_Å": {"Ba–Ti": 3.48, "Ba–Mo": 3.49}, "lowest_mixture_of_other_formulas": [{"formula": "BaMoO3", "space_group": "P4/mmm", "share_of_atoms": 0.667, "formation_energy_eV_per_atom": -2.641, "structure_is_by_analogy": true}, {"formula": "BaTiO3", "space_group": "R3m", "share_of_atoms": 0.333, "formation_energy_eV_per_atom": -3.412, "structure_is_from": "the Materials Project"}], "energy_above_that_mixture_meV_per_atom": 0}, "structure": {"cell": {"a": 9.876, "b": 5.768, "c": 7.028, "beta": 90.88}, "sites": [["Ba", "2a", 0, 0, 0], ["Ba", "4c", 0.1673, 0.4999, 0.6651], ["Ti", "2b", 0, 0.9935, 0.5], ["Mo", "4c", 0.1663, 0.5, 0.1687], ["O", "2a", 0, 0.4981, 0], ["O", "4c", 0.0802, 0.7621, 0.34], ["O", "4c", 0.0821, 0.2521, 0.3349], ["O", "4c", 0.1664, 0.0037, 0.6644], ["O", "4c", 0.248, 0.7443, 0.0032]], "relaxed_in": "r²SCAN+U (U = 1.4 eV on Ti and 2.7 eV on Mo)", "before_relaxation": {"source": "a guess, made by putting other elements into another crystal's structure, and relaxing or resizing it with learned potentials", "space_group": "P-3m1", "cell": {"a": 5.692, "c": 6.974}, "sites": [["Ba", "1a", 0, 0, 0], ["Ba", "2d", "1/3", "2/3", 0.3372], ["Ti", "1b", 0, 0, 0.5], ["Mo", "2d", "1/3", "2/3", 0.8348], ["O", "3e", 0.5, 0, 0], ["O", "6i", 0.1662, 0.8338, 0.6664]]}}, "notes_on_the_results": {"notes": ["The crystal's relaxation began in space group P-3m1 with 15 atoms in the primitive cell, and didn't keep that symmetry.", "Through its 12 O, Ba1 shares faces with 6 Ba, 2 Ti and 6 Mo, and corners with 12 Ba. Through its 12 O, Ba2 shares faces with 6 Ba, 3 Ti and 5 Mo, and corners with 12 Ba. Through its 6 O, Ti shares faces with 8 Ba, and corners with 6 Mo. Through its 6 O, Mo shares faces with 8 Ba, and corners with 3 Ti and 3 Mo (Mo–O–Mo 179 to 180°).", "No other structure of this formula was found to lie lower.", "Occupations of the d shells' natural orbitals, out of 1 for each spin, with U = 2.7 eV on Mo and 1.4 eV on Ti: Ti, 0.28, 0.27, 0.20, 0.19 × 2 in both spins; Mo, majority 0.97, 0.93, 0.36 × 2, 0.32 and minority 0.33, 0.30, 0.25, 0.21, 0.19.", "The electrons with a U may settle in several states, and this is the lowest that a search found in this cell. The orbitals with a U have less symmetry than the starting structure, and the atoms were free to follow."]}, "run_times": {"relaxation_and_ground_state": ["The learned potential PET-MAD, first guess at the structure, which DFT may not use (15 atoms): 12 s on 4 vCPUs (Intel Xeon).", "r²SCAN+U single point, 12 runs: from 18 s (15 atoms, 4×4×4 k-mesh, spin-polarised) to 44 s (15 atoms, 84 k-points, spin-polarised, light settings) on 4 vCPUs (AMD EPYC), summing to 6.5 min.", "r²SCAN+U single point, 11 runs (spin-polarised): from 13 s (15 atoms, 96 k-points, light settings) to 48 s (30 atoms, 64 k-points, light settings) on 16 vCPUs (AMD EPYC), summing to 5.7 min.", "r²SCAN+U search for the lowest filling of the orbitals, 3 runs (spin-polarised, light settings): from 47 s (30 atoms, 9 k-points) to 13 min (15 atoms, 18 k-points) on 4 vCPUs (AMD EPYC), summing to 16 min.", "r²SCAN+U relaxation, 6 runs (spin-polarised): from 33 s (15 atoms, 84 k-points, 6 steps) to 80 s (30 atoms, 108 k-points, 2 steps) on 16 vCPUs (AMD EPYC), summing to 5.3 min.", "r²SCAN+U single point, 2 runs (15 atoms, 48 k-points, spin-polarised): 60 to 77 s each on 4 vCPUs (AMD EPYC).", "r²SCAN+U single point with band energies, 4 runs (30 atoms, 108 k-points, spin-polarised): from 60 s (bands at 15 k-points) to 1.7 min (bands at 76 k-points) on 16 vCPUs (AMD EPYC), summing to 5.6 min.", "Together these used 6.1 vCPU-hours."]}}